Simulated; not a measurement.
{"formula": "Al2(PO4)(OH)3", "space_group": "C2/m", "property": "Seebeck coefficient against doping and temperature", "of": {"carriers": "holes"}, "method": {"name": "Boltzmann equation at a constant relaxation time, on HSE06's bands with spin–orbit coupling, as our own script fitted them to its levels and r²SCAN's", "program": "The DFT code and BoltzTraP2 26.3.1", "known_error": "In our only tests with gaps over 1 eV in r²SCAN, on three oxides and TiCoSb, whose gaps reach 2.2 eV, it fell short of all 14 measured coefficients, typically by a third."}, "notes": ["BoltzTraP2 interpolated the bands from 155 k-points that symmetry leaves distinct, and misses further points near the edges by about 1 meV.", "Each mass is that of one parabolic band with as many holes and the same conductivity or Seebeck coefficient.", "The values without an axis are for grains of all orientations side by side. In so low a symmetry the axes are the conductivity's principal ones, which are found anew at each doping and temperature.", "While one sign of carrier conducts, the coefficient depends on how the relaxation time changes with energy, and not on its length. The second set of values has scattering in proportion to the density of states, which in doped crystals missed measurements by more, nearly always falling short, and sometimes had the wrong sign.", "Doping only moves the Fermi level in the static crystal's bands, which is crude at 10²¹ per cm³. Phonon drag and polarons are left out, and whether the crystal can be so doped or so heated isn't calculated.", "The remaining notes are on the crystal's structure and ground state.", "The gap in r²SCAN is typically 20 to 30% too narrow, by our tests."], "caution": "Some of these results are doubtful; see the notes after them.", "structure": {"cell": {"a": 13.173, "b": 8.016, "c": 5.071, "beta": 112.35}, "sites": [["Al", "4g", 0, 0.1989, 0], ["Al", "4i", 0.1868, 0, 0.9735], ["H", "4i", 0.1309, 0, 0.3977], ["H", "8j", 0.1037, 0.2497, 0.6786], ["P", "4i", 0.3508, 0, 0.6226], ["O", "4i", 0.0864, 0, 0.1949], ["O", "4i", 0.2549, 0, 0.7244], ["O", "4i", 0.3028, 0, 0.2943], ["O", "8j", 0.0801, 0.3423, 0.2855], ["O", "8j", 0.105, 0.1813, 0.8367]], "relaxed_in": "r²SCAN", "starting_structure": "a calculated one from the Materials Project"}, "values": {"net_doping_per_cm3": [1e+18, 1e+19, 1e+20, 1e+21], "seebeck_coefficient_microvolt_per_K": {"300 K": [714, 516, 318, 132], "600 K": [782, 584, 386, 190], "900 K": [821, 623, 425, 228]}, "seebeck_coefficient_with_scattering_by_density_of_states_microvolt_per_K": {"300 K": [674, 476, 279, 96], "600 K": [751, 553, 355, 162], "900 K": [795, 597, 398, 203]}, "seebeck_coefficient_by_axis_microvolt_per_K": {"best conducting": {"300 K": [719, 521, 323, 134], "600 K": [774, 576, 378, 178], "900 K": [801, 603, 404, 204]}, "second": {"300 K": [687, 489, 291, 101], "600 K": [773, 575, 378, 195], "900 K": [847, 649, 452, 265]}, "third": {"300 K": [796, 598, 400, 205], "600 K": [845, 647, 448, 238], "900 K": [860, 661, 462, 256]}}, "conductivity_over_relaxation_time_1e18_per_ohm_m_s": {"300 K": [0.0075, 0.074, 0.73, 6.3], "600 K": [0.0053, 0.053, 0.52, 4.7], "900 K": [0.004, 0.04, 0.4, 3.7]}, "conductivity_over_relaxation_time_by_axis_1e18_per_ohm_m_s": {"best conducting": {"300 K": [0.014, 0.14, 1.4, 13], "600 K": [0.01, 0.1, 1.0, 9.1], "900 K": [0.0073, 0.073, 0.72, 6.6]}, "second": {"300 K": [0.0067, 0.067, 0.65, 4.8], "600 K": [0.004, 0.04, 0.39, 3.4], "900 K": [0.0032, 0.031, 0.31, 3.0]}, "third": {"300 K": [0.0013, 0.013, 0.14, 1.6], "600 K": [0.0017, 0.017, 0.17, 1.8], "900 K": [0.0017, 0.017, 0.17, 1.6]}}, "fermi_level_below_the_valence_band_top_eV": {"300 K": [-0.16, -0.1, -0.04, 0.04], "600 K": [-0.37, -0.26, -0.13, 0.0], "900 K": [-0.61, -0.43, -0.25, -0.06]}, "conductivity_mass_in_electron_masses": {"300 K": [3.8, 3.8, 3.8, 4.4], "600 K": [5.3, 5.3, 5.4, 5.9], "900 K": [7.0, 7.0, 7.0, 7.5]}, "seebeck_mass_in_electron_masses": {"300 K": [5.5, 5.5, 5.5, 5.1], "600 K": [4.7, 4.7, 4.6, 4.4], "900 K": [4.2, 4.2, 4.2, 4.1]}, "highest_power_factor_over_relaxation_time_1e10_W_per_m_K2_s": {"300 K": 12, "600 K": 17, "900 K": 19}, "doping_at_that_power_factor_per_cm3": {"300 K": 6e+20, "600 K": 1e+21, "900 K": 1e+21}, "seebeck_coefficient_at_that_power_factor_microvolt_per_K": {"300 K": 173, "600 K": 190, "900 K": 228}, "gap_of_these_bands_eV": 7.4}, "ground_state": {"method": "r²SCAN", "program": "dft", "energy_above_hull_meV_per_atom": 0, "magnetic_order": "none"}, "notes_on_the_results": {"notes": ["The bands are r²SCAN's, corrected by a fit to HSE06's own levels at 41 k-points. Near the edges the fit misses a point that is left out of it by about 3 meV, on average.", "The bands have a gap of 7.40 eV, against a gap of 6.19 eV in r²SCAN with spin–orbit coupling.", "Within 0.3 eV of their top, the valence bands have maxima at Γ (one valley), at Γ (one valley, 0.09 eV lower), at the zone-boundary point k = (0, 0, 0.5) (one valley, 0.17 eV lower) and at a point near k = (0, 0, 0.15) (2 valleys, 0.24 eV lower). Here k is in the reciprocal axes of the conventional cell. Valleys with a barrier of under 15 meV between them count as one.", "The highest power factor is sought among the dopings of 10¹⁷ to 10²¹ per cm³ that give the coefficient the carriers' own sign, and leave the Fermi level within 0.5 eV of the gap. At 600 and 900 K it is still rising at one of those limits."]}, "run_times": {"this_property": ["r²SCAN+SOC single point with band energies, 5 runs (26 atoms, 36 k-points): from 11 s (bands at 11 k-points) to 38 s (bands at 106 k-points) on 16 vCPUs (AMD EPYC), summing to 95 s.", "Gaussian-process model of a hybrid's correction to the bands, 3 runs: 2 to 3 s each on 4 vCPUs, summing to 7 s.", "HSE06+SOC single point with band energies, 2 runs (26 atoms, 24 k-points, light settings): 74 s (bands at 12 k-points) and 2.1 min (bands at 18 k-points) on 16 vCPUs (AMD EPYC).", "BoltzTraP2, band interpolation and Boltzmann transport (26 atoms, 10 bands, 155 irreducible k-points): 6 s on 4 vCPUs (Intel Xeon).", "BoltzTraP2, band interpolation and search for valleys (26 atoms, 10 bands, 155 irreducible k-points): 3 s on 4 vCPUs (AMD EPYC).", "Together these used 79 vCPU-minutes."]}}